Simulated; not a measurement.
{"step": "CH3N(CH3)CH2CN(CH3)CH3* + O* → CH3N(CH2)CH2CN(CH3)CH3* + OH*", "face": "Ni(111)", "about": "Part of a network of reactions for the thermal atomic layer deposition of Ni on itself. The slab was cut from the crystal at rev-vdW-DF2's lattice (a = 3.497 Å), and is 6.1 Å thick, with its lowest 50% of atoms held. It's a magnet in rev-vdW-DF2, with up to 0.7 μB on an atom, and the learned potentials that proposed its structures take no spin. In rev-vdW-DF2's tests of this slab with Cl, CO and an adatom, a finer k-mesh than the energies' moved an energy of adsorption by up to 0.01 eV (0.8%), a wider cell (where the site was the same) by 0.007 eV (0.4%), and more held layers by 0.01 eV (0.6%), where the percentages are of those energies' mean size. r²SCAN+rVV10 makes the clean slab a stronger magnet than rev-vdW-DF2 does (0.81 μB an atom against 0.65), and can stand apart on it: counted from CH₄ and H₂, it puts a C atom 0.48 eV higher, against at most 0.13 on the pure metals without spin.", "method": "Plane-wave PAW DFT in our DFT code. rev-vdW-DF2 made the structures and vibrations, from starts that learned potentials proposed, and r²SCAN+rVV10, optB88-vdW and RPBE are single points on those structures. optB88-vdW is close kin to rev-vdW-DF2, so their agreement shows little, and RPBE has no dispersion, so it binds large fragments too weakly. A star marks what is adsorbed. Each fragment is alone in its cell on a clean face, where a film that grows is crowded and rough. Energies are electronic, with no zero-point energy unless they say so. The slab is Ni64, with its lowest 32 atoms held, in a cell of 0.85 nm² by 22.5 Å, with a dipole correction. Its k-mesh is 2×2 shifted for structures and 3×3 shifted for energies, which are extrapolated from a Gaussian smearing of 0.2 eV. Each energy had a search for lower electronic states. rev-vdW-DF2's also tested for a magnet, and the other methods have spin only where it found one. Wavenumbers are with the slab held still, so by the reduced mass the stretch of a bond to one of its atoms is too low, by up to about half where that atom is much the lighter. Reactants and products are each at their lowest found, and apart, from runs that aren't among those timed here. Atoms count as bonded within 1.22 times the sum of their covalent radii plus 0.1 Å, and hollows of different stacking aren't told apart.", "search": "The learned potential PET-MAD began 18 scans and 40 guesses with the bonds half made, and refined the lowest, which it also tried at 24 other places. Another learned potential climbed from 32 copies of the lowest tops. DFT tried 1 of the lowest paths, and a lower one may exist. Moves between sites and conformers are taken to be faster than the step. One calculator jumped between all these structures, which is the likely cause of any warning on its trajectory's energy.", "known_errors": ["Against 15 barriers of small molecules on Ru, Rh, Ir and NiAl, derived from measurements (three are those of functionals that match molecular beams, one of them RPBE), the mean absolute error was 0.41 eV (46% of the mean size) in rev-vdW-DF2, 0.50 (55%) in r²SCAN+rVV10, 0.35 (39%) in optB88-vdW and 0.16 (18%) in RPBE. On average rev-vdW-DF2 put the 7 from the gas 0.56 eV (77%) too low, the 5 splittings on the surface 0.29 eV (31%) too low and the 3 recombinations 0.28 eV (22%) too high. In rev-vdW-DF2, 29 differences between them of over 0.2 eV (0.87 on average) were 58% off, and 86% had the right sign. So rev-vdW-DF2 missed our pass mark (0.2 eV and 25%, with differences under 50% off and 85% right in sign). RPBE met it. Trends between faces are barely tested. No measured case had a halogen, a precursor or a large ligand, or was on Mo or a silicide.", "A random 162 steps were searched again on PET-MAD alone, about three times as hard and from another seed. In rev-vdW-DF2 its top was over 0.1 eV lower (about 14% of a typical barrier) in 24, and that much higher in 11. Only 10 of the lower ones were converged saddles that lead to the products, and those were at most 0.5 eV lower.", "As a test of the program alone, VASP made r²SCAN+rVV10 single points on the same structures for 1099 steps of smaller fragments without spin. Its barriers differed from our DFT code's by a mean 0.004 eV (0.6% of their mean size), and by at most 0.03."], "outcome": "The top is a saddle that was converged on DFT's forces, with a negative curvature along its mode. DFT relaxations from its two sides gave the structures before and after it. Those could stop at 0.05 eV/Å, so either may be a shelf and no true minimum.", "top_above_the_reactants_eV": {"rev-vdW-DF2": 1.37, "r²SCAN+rVV10": 1.2, "optB88-vdW": 1.46, "RPBE": 1.61, "range": "0.41 eV, 29% of their mean size (0.26 eV without RPBE)"}, "reaction_energy_eV": {"rev-vdW-DF2": 0.1, "r²SCAN+rVV10": -0.02, "optB88-vdW": 0.15, "RPBE": 0.27, "range": "0.29 eV, 215% of their mean size (0.17 eV without RPBE)", "signs": "too near zero to tell"}, "rates": {"about": "By transition-state theory, at kT/h over the highest in free energy of the top and the two sides, with no tunnelling, diffusion or count of equivalent paths. Where two fragments meet, a constant is per site, and is to be multiplied by both coverages. The adsorbate's atoms vibrate harmonically on a rigid slab, with imaginary modes and those under 50 cm⁻¹ raised to that, which understates the entropy of what is loosely bound.", "°C": [200, 300, 400], "forward": {"rev-vdW-DF2_zero_point_change_to_the_top_eV": -0.19, "rev-vdW-DF2_prefactor_over_the_top_at_300_°C_per_s": "3.3e+12", "log10_rate_constant_per_s": {"rev-vdW-DF2": [-0.2, 2.1, 3.7], "r²SCAN+rVV10": [1.7, 3.6, 5.0], "optB88-vdW": [-1.1, 1.4, 3.1], "RPBE": [-2.7, 0.0, 1.9], "range": [4.4, 3.6, 3.1], "range_without_RPBE": [2.8, 2.2, 1.9]}}, "backward": {"rev-vdW-DF2_zero_point_change_to_the_top_eV": -0.13, "rev-vdW-DF2_prefactor_over_the_top_at_300_°C_per_s": "3.9e+12", "log10_rate_constant_per_s": {"rev-vdW-DF2": [0.4, 2.6, 4.1], "r²SCAN+rVV10": [1.1, 3.1, 4.5], "optB88-vdW": [0.1, 2.3, 3.8], "RPBE": [-0.3, 1.9, 3.5], "range": [1.4, 1.2, 1.0], "range_without_RPBE": [1.0, 0.8, 0.7]}}}, "in_rev-vdW-DF2": {"apart": {"CH3N(CH3)CH2CN(CH3)CH3*": "N to 1 Ni (×2); C to 2 Ni", "O*": "O to 3 Ni", "CH3N(CH2)CH2CN(CH3)CH3*": "C to 1 Ni; N to 1 Ni (×2); C to 2 Ni", "OH*": "O to 3 Ni"}, "along_the_path": {"before": {"eV_against_the_top_on_the_structures_mesh": -1.36, "parting_C19–H21_Å": 1.1, "forming_H21–O23_Å": 2.24, "bonded": "N to 1 Ni (×2); C to 2 Ni; O to 3 Ni"}, "top": {"eV_against_the_top_on_the_structures_mesh": 0.0, "parting_C19–H21_Å": 1.47, "forming_H21–O23_Å": 1.22, "bonded": "N to 1 Ni (×2); C to 2 Ni; C to 1 Ni; O to 3 Ni"}, "after": {"eV_against_the_top_on_the_structures_mesh": -0.76, "parting_C19–H21_Å": 3.06, "forming_H21–O23_Å": 0.97, "bonded": "N to 1 Ni (×2); C to 2 Ni; C to 1 Ni; O to 3 Ni"}}, "at_the_top": {"bonds_to_the_slab_Å": {"N5–Ni(s)": [2.04], "C10–Ni(s)": [1.9, 1.93], "N14–Ni(s)": [2.05], "C19–Ni(s)": [2.13], "O23–Ni(s)": [1.9, 1.9, 2.12]}, "own_bonds_Å": {"C1–N5": 1.48, "N5–C6": 1.48, "N5–C10": 1.48, "C10–C11": 1.52, "C11–N14": 1.48, "N14–C15": 1.48, "N14–C19": 1.49, "H21–O23": 1.22}, "bader_charge_e": -1.08, "bader_charges_e": {"C1": 0.29, "N5": -0.93, "C6": 0.28, "C10": -0.01, "C11": 0.3, "N14": -0.92, "C15": 0.29, "C19": -0.04, "O23": -1.02}, "work_function_eV": {"clean": 5.33, "with_it": 3.58}, "d_band_centre_of_the_bonded_atoms_when_clean_eV": -1.46, "moment_of_the_cell_μB": {"clean": 41.45, "with_it": 40.28}, "largest_move_of_a_slab_atom_Å": 0.14, "wavenumbers_cm-1": "1479i 95 113 124 150 200 208 211 249 261 277 279 284 304 341 350 391 400 439 462 492 514 541 560 587 796 825 904 943 963 984 994 1017 1034 1068 1104 1115 1125 1141 1156 1196 1208 1234 1277 1304 1366 1388 1393 1403 1406 1412 1422 1428 1430 1437 1439 2826 2855 2874 2879 2896 2930 2935 2937 2988 2991 3005 3029 3039", "structure_Å": "C1 0.00 0.00 2.98; H2 -0.90 -0.60 3.13; H3 0.76 -0.63 2.51; H4 0.37 0.37 3.96; N5 -0.32 1.14 2.10; C6 -1.26 2.04 2.82; H7 -0.83 2.35 3.79; H8 -1.46 2.94 2.21; H9 -2.20 1.50 2.98; C10 0.87 1.81 1.54; C11 1.88 2.23 2.61; H12 2.52 1.36 2.87; H13 1.37 2.56 3.54; N14 2.77 3.31 2.13; C15 4.01 3.34 2.94; H16 4.55 2.39 2.80; H17 3.75 3.48 4.01; H18 4.64 4.17 2.60; C19 2.09 4.63 2.18; H20 2.30 5.14 3.14; H21 3.00 5.64 1.61; H22 0.99 4.48 2.17; O23 3.95 6.33 1.28; Ni(s) -0.79 0.82 0.13; Ni(s) 0.48 2.94 0.05; Ni(s) 1.69 0.82 0.10; Ni(s) 3.02 2.96 0.12; Ni(s) 1.71 5.10 0.13; Ni(s) 4.29 5.05 -0.08; Ni(s) 2.91 7.27 0.01; Ni(s) 5.45 7.20 0.06"}}, "run_times": ["a search for a fragment's poses with the learned potential PET-MAD (86 atoms): 617 s on 16 vCPUs (AMD EPYC).", "a search for a step's saddles with the learned potential PET-MAD (87 atoms): 1,919 s on 16 vCPUs (Intel Xeon).", "rev-vdW-DF2 search for a saddle and its ends in our DFT code, with the learned potential PET-MAD choosing the steps (87 atoms): 738 s on 16 vCPUs (AMD EPYC).", "rev-vdW-DF2 relaxation of a slab in our DFT code (64 atoms): 78 s on 16 vCPUs (AMD EPYC).", "rev-vdW-DF2 single point on a slab in our DFT code, with a search for lower electronic states, 3 runs (64 to 87 atoms): 145 to 514 s each on 16 vCPUs (AMD EPYC, Intel Xeon).", "r²SCAN+rVV10 single point on a slab in our DFT code, with a search for lower electronic states, 2 runs (64 to 87 atoms): 550 to 694 s each on 16 vCPUs (AMD EPYC, Intel Xeon).", "optB88-vdW single point on a slab in our DFT code, with a search for lower electronic states, 2 runs (64 to 87 atoms): 158 to 331 s each on 16 vCPUs (AMD EPYC, Intel Xeon).", "RPBE single point on a slab in our DFT code, with a search for lower electronic states, 2 runs (64 to 87 atoms): 287 to 316 s each on 16 vCPUs (Intel Xeon).", "searches for saddles and their ends with a learned potential, and not DFT (87 atoms): 19 s on one shared H100.", "rev-vdW-DF2 force constants of an adsorbate by finite differences in our DFT code, 4 runs (87 atoms): 765 to 2,918 s each on 16 vCPUs (AMD EPYC, Intel Xeon)."]}